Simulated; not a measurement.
{"formula": "CsVCl14", "space_group": "C2", "property": "band gap", "method": {"name": "HSE06, without phonons or spin–orbit coupling", "program": "dft", "known_error": "In our tests on 44 magnetic insulators of 3d metals, HSE06 missed the measured gap, mostly an edge of absorption, by 0.7 eV on average, and was usually too wide."}, "notes": ["Whether the gap is direct is judged in the zone of the magnetic cell, which is twice as large as the crystal's primitive cell and folds its bands.", "HSE06 can hold up moments and open a false gap in a compound that is really a metal, as many with one d electron or a mixed valence are.", "The remaining notes are on the crystal's structure and ground state.", "DFT overbinds the Cl₃⁻ ion. In our test of the free ion, Cl⁻ and Cl₂ bind by 1.07 eV in CCSD(T), but by 1.50 in r²SCAN and 1.29 in HSE06. So a crystal that holds it can seem more stable than it is, by about that difference for each ion. In our tests on three salts of Br₃⁻ and I₃⁻, which are measured from the solid halogens, r²SCAN and HSE06 differed by under 0.1 eV, against 0.6 to 0.7 for those of F₃⁻.", "r²SCAN+rVV10 can choose the wrong magnetic order, or give one to a crystal that really has none."], "caution": "The crystal's structure or ground state is in some doubt; see the notes after the results.", "structure": {"cell": {"a": 10.169, "b": 16.674, "c": 6.531, "beta": 119.9}, "sites": [["Cs", "2a", 0, 0, 0], ["V", "2a", 0, 0.4777, 0], ["Cl", "2b", 0, 0.6034, 0.5], ["Cl", "2b", 0, 0.9559, 0.5], ["Cl", "4c", 0.085, 0.1724, 0.6675], ["Cl", "4c", 0.0716, 0.7792, 0.2612], ["Cl", "4c", 0.1101, 0.3939, 0.8778], ["Cl", "4c", 0.1248, 0.5954, 0.9015], ["Cl", "4c", 0.1953, 0.5015, 0.3463], ["Cl", "4c", 0.2528, 0.2863, 0.4105]], "relaxed_in": "r²SCAN+rVV10", "starting_structure": "a calculated one from the Alexandria database"}, "values": {"band_gap_eV": 0.99, "gap_type": "direct", "least_direct_gap_eV": 0.99, "sizes_of_the_largest_moments_within_atomic_spheres_μB": {"V": 0.79, "Cl": 0.14}}, "ground_state": {"method": "r²SCAN+rVV10", "program": "dft", "energy_above_hull_meV_per_atom": 115, "band_gap_eV": 0.62, "magnetic_order": "antiferromagnetic", "kind_of_order_is_decided_in_this_method": false}, "notes_on_the_results": {"notes": ["The remaining notes are on the crystal's structure and ground state.", "The crystal's relaxation moved far from the starting structure.", "The magnetic order is undecided, since the lowest states are too close to rank with confidence.", "The gap depends on the order: in r²SCAN+rVV10 and on the same k-points, another state, with no net moment, has a gap that is 0.19 eV narrower."]}, "run_times": {"this_property": ["HSE06 single point with band energies, 2 runs (32 atoms, 8 k-points, bands at 3 k-points, spin-polarised): 51 s to 1.8 min each on 32 vCPUs.", "PBEsol+U single point, 2 runs (32 atoms, 3 k-points, spin-polarised): 25 to 27 s each on 4 vCPUs (Intel Xeon).", "PBEsol+U search for the lowest filling of the orbitals (32 atoms, 3 k-points, spin-polarised, light settings): 24 min on 4 vCPUs (Intel Xeon).", "Together these used 3.1 vCPU-hours."]}}